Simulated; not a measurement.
{"formula": "NpTe2Br2", "space_group": "C2/m", "property": "electric field gradients and quadrupole couplings", "method": {"name": "r²SCAN+rVV10", "program": "dft", "known_error": "In our tests on 74 crystals, none a known magnet or with a U, 83 quadrupole couplings lay typically 10% from the measured ones, but small ones can be far off, and in four salts with nearly degenerate d orbitals Fe's Mössbauer splittings were mostly 1.6 to 3 times too large."}, "notes": ["The gradients are for atoms at rest. Vzz is the tensor's principal value of largest size. A coupling is the size of eQVzz/h, for the isotope's tabulated quadrupole moment Q (Stone, IAEA, INDC(NDS)-0833, 2021). A site's number counts its element's sites in the structure's order.", "Spin–orbit coupling is left out, which can move the gradients at and beside Np and Te. In our tests it moved some heavy elements' by next to nothing, and Bi's in Bi₂Se₃ by over half.", "The remaining notes are on the crystal's structure and ground state.", "A partly filled 5f shell has several states in r²SCAN, and a calculation can end in one that is up to 0.1 eV per atom above the lowest, with another gap and another ranking of the magnetic orders.", "The ground state's moments on neptunium are the spins alone, without the orbital moments that spin–orbit coupling brings. The real moments on neptunium, and their order, may be quite different, or they may vanish.", "r²SCAN puts the filled 5f levels of neptunium too high and the empty ones too low, so the real gap may be much wider than r²SCAN's, as it was by 1.5 to 2 eV in our tests of three dioxides.", "r²SCAN+rVV10 can choose the wrong magnetic order, or give one to a crystal that really has none."], "caution": "Some of these results are doubtful; see the notes after them.", "structure": {"cell": {"a": 7.204, "b": 14.483, "c": 7.317, "beta": 114.9}, "sites": [["Np", "4g", 0, 0.1555, 0], ["Te", "4i", 0.1326, 0, 0.348], ["Te", "4i", 0.3532, 0, 0.1304], ["Br", "8j", 0.2147, 0.2115, 0.7496]], "relaxed_in": "r²SCAN+rVV10", "starting_structure": "a calculated one from the Alexandria database"}, "values": {"sites": {"Np": {"Vzz_1e21_V_per_m2": null}, "Te1": {"Vzz_1e21_V_per_m2": 59.9, "asymmetry": 0.73}, "Te2": {"Vzz_1e21_V_per_m2": 60.9, "asymmetry": 0.72}, "Br": {"Vzz_1e21_V_per_m2": -8.82, "asymmetry": 0.93, "Vzz_axis": "at 86° to its shortest bond (to Np)", "isotope": "79Br", "quadrupole_coupling_size_MHz": 65.8, "highest_NQR_line_MHz": 37.4}}}, "ground_state": {"method": "r²SCAN+rVV10", "program": "dft", "energy_above_hull_meV_per_atom": 113, "magnetic_order": "antiferromagnetic"}, "notes_on_the_results": {"notes": ["In 10²¹ V/m², Vzz comes out as +5.78 (asymmetry 0.43) at Np. That isn't given as a value, since the f shell may be partly filled, and this calculation can't be relied on for which of its orbitals are filled.", "By Löwdin's projections, Br's p orbital along the axis of Vzz holds 1.84 electrons, and the two across it 1.73 each on average. These counts move charge from anions to cations, so they compare only between sites with like neighbours, and to about 0.03 electron. In our tests an imbalance of under 0.2 electron followed the gradient poorly.", "The gradients are those of the magnetic state, whose order, uneven filling of the orbitals or slight distortion can give a site a gradient or an asymmetry that the structure's symmetry forbids. Where it makes a site's atoms differ, the largest is given. Vzz runs from −8.82 to −8.05 at Br. An NQR line leaves out the hyperfine field of that order, which would split it.", "Where the asymmetry is near 1, Vzz's sign and axis say little.", "The remaining notes are on the crystal's structure and ground state.", "A distortion to a lower symmetry strains the crystal by up to 0.3% and shifts atoms by up to 0.05 Å, which is averaged out in the structure that is given."]}, "run_times": {"this_property": ["r²SCAN+rVV10 single point with electric field gradients (20 atoms, 160 k-points, spin-polarised): 56 min on 16 vCPUs (Intel Xeon).", "r²SCAN+rVV10 single point (20 atoms, 160 k-points, spin-polarised): 2.1 h on 16 vCPUs (Intel Xeon).", "Together these used 48 vCPU-hours."]}}